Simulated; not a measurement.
{"formula": "Mg5AuGa2", "space_group": "Pbam", "property": "relaxed structure and formation energy", "method": {"name": "r²SCAN", "program": "dft", "known_error": "On alloys and other crystals with few anions or none in our tests, it missed measured formation enthalpies by 0.05 eV per atom and volumes by 1.5% on average. Its competing phases and elements may have used any of our builds. Put on one zero, their energies agreed within 0.13 meV per atom in nine of ten, but about one magnetic run in fifty ended in another state."}, "notes": ["A learned potential took the relaxation's first steps, and DFT finished it. No distortion of lower symmetry was looked for, except any that an order of spins or orbitals brings, so the crystal may be unstable against one.", "The values with spin–orbit coupling rest on a further run, with no atom moved. All the others leave it out.", "The hull is built from a list of measured and predicted phases of these elements, in the same method. Most of those were relaxed by a learned potential and then loosely by DFT, which in a few left the potential's cell as it was.", "In our tests the cohesive energies of 22 transition metals missed by 0.4 eV per atom on average, and a compound carries its elements' errors in proportion.", "The states at the Fermi level are averaged over about 0.1 eV.", "A label such as Mg1 counts that element's sites, in the structure's order.", "The formation energy is relative to hcp Mg, fcc Au and α-Ga.", "Our list of phases has no other structure of this formula, so none was compared."], "values": {"formation_energy_eV_per_atom": -0.256, "energy_above_hull_meV_per_atom": 48, "cohesive_energy_eV_per_atom": 2.46, "band_gap_eV": 0.0, "states_at_fermi_level_per_eV_per_atom": 0.31, "unenhanced_sommerfeld_coefficient_mJ_per_K2_per_mol_of_atoms": 0.74, "density_g_per_cm3": 4.94, "volume_Å3_per_atom": 19.26, "magnetic_order": "none", "formation_energy_with_spin_orbit_eV_per_atom": -0.26, "band_gap_with_spin_orbit_eV": 0.0, "states_at_fermi_level_with_spin_orbit_per_eV_per_atom": 0.31, "dimensions_of_bonding": 3, "is_polar": false, "nearest_neighbours_Å": {"Mg–Au": 2.73, "Mg–Ga": 2.83}, "neighbours": {"Mg1": "4 Ga at 2.93 Å, 2 Au at 2.98 Å and 6 Mg (2 at 3.16 and 4 at 3.23 Å)", "Mg2": "1 Au at 2.75 Å, 4 Ga (2 at 2.85 and 2 at 3.06 Å) and 7 Mg (2 at 3.01, 1 at 3.16 and 4 at 3.21 Å)", "Mg3": "2 Au at 2.73 Å, 4 Ga at 2.83 to 3.22 Å and 7 Mg (1 at 3.07, 4 at 3.21 and 2 at 3.23 Å)", "Au": "8 Mg (4 at 2.73, 2 at 2.75 and 2 at 2.98 Å) [cube]", "Ga": "10 Mg at 2.83 to 3.22 Å"}, "shortest_distances_of_other_pairs_Å": {"Au–Ga": 3.56, "Ga–Ga": 3.72}, "lowest_mixture_of_other_formulas": [{"formula": "Mg3Au", "space_group": "P6_3cm", "share_of_atoms": 0.5, "formation_energy_eV_per_atom": -0.434, "structure_is_from": "the Materials Project"}, {"formula": "MgGa", "space_group": "Cmcm", "share_of_atoms": 0.5, "formation_energy_eV_per_atom": -0.173, "structure_is_by_analogy": true}], "energy_above_that_mixture_meV_per_atom": 48}, "structure": {"cell": {"a": 5.956, "b": 11.452, "c": 4.517}, "sites": [["Mg", "2a", 0, 0, 0], ["Mg", "4g", 0.1233, 0.2684, 0], ["Mg", "4h", 0.1669, 0.6022, 0.5], ["Au", "2c", 0, 0.5, 0], ["Ga", "4h", 0.1337, 0.8532, 0.5]], "relaxed_in": "r²SCAN", "before_relaxation": {"source": "a calculated one from the Alexandria database", "space_group": "Pbam", "cell": {"a": 5.916, "b": 11.834, "c": 4.531}, "sites": [["Mg", "2a", 0, 0, 0], ["Mg", "4g", 0.114, 0.269, 0], ["Mg", "4h", 0.1681, 0.6031, 0.5], ["Au", "2c", 0, 0.5, 0], ["Ga", "4h", 0.1385, 0.853, 0.5]]}}, "notes_on_the_results": {"notes": ["The relaxed crystal is itself among the listed phases, one from Alexandria.", "No lower state came from starting with parallel or opposed spins."]}, "run_times": {"relaxation_and_ground_state": ["The learned potential PET-MAD, first guess at the structure, which DFT may not use (16 atoms): 16 s on 4 vCPUs (Intel Xeon).", "r²SCAN single point, 10 runs: from 13 s (16 atoms, 36 k-points, spin-polarised) to 1.7 min (32 atoms, 48 k-points, spin-polarised, light settings) on 4 vCPUs, summing to 8.6 min.", "r²SCAN relaxation (16 atoms, 140 k-points, 5 steps): 37 s on 4 vCPUs (Intel Xeon 6975P-C).", "r²SCAN relaxation (16 atoms, 288 k-points, 5 steps): 4 s on one H100 GPU.", "r²SCAN single point with band energies (16 atoms, 168 k-points, bands at 130 k-points): 12 s on 16 vCPUs (AMD EPYC).", "r²SCAN single point with density of states (16 atoms, 64 k-points, 512-point k-mesh for the density of states): 68 s on 4 vCPUs (Intel Xeon Platinum 8488C).", "r²SCAN+SOC single point with density of states (16 atoms, 64 k-points, 512-point k-mesh for the density of states): 4 s on one H100 GPU.", "Together these used 46 vCPU-minutes and 8 s of an H100."]}}